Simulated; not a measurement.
{"material": "A free film of θ (C2/m) Al2O3 with (100) faces, 4 layers of cations thick, at its crystal's own lattice, bare", "series": ["A free film of θ (C2/m) Al2O3 with (100) faces, at its crystal's own lattice, bare. What changes is the thickness."], "method": "Plane-wave PAW DFT in VASP 6.6.1, with static nuclei and a 600 eV cutoff, on a neutral periodic film of Al8O12 with 14 Å of vacuum and a dipole correction. It was cut from the crystal's r²SCAN+rVV10 structure (indexed on a cell of 11.771, 2.904 and 5.610 Å at 90.0°, 104.0° and 90.0°), with a face of 2.904 × 5.610 Å at 90.0°. Energies are on a 3×2 k-mesh that is shifted off Γ. Levels are on a 4×2 one with Γ, which can miss a band's edge, and so are HSE06's energies, as differences from r²SCAN+rVV10's. One-shot HSE06 is HSE06's energy and levels on r²SCAN+rVV10's orbitals, without self-consistency. There is no vibrational energy, substrate or electrode. The learned potential PET-MAD, with an electrostatic term of ours, relaxed 278 arrangements of a face on 2 cuts between the layers of cations, with the inside held, and then 10 whole films. It also relaxed 1 start made from the forms that like films take at another thickness or strain, in a smaller cell or in a like compound. With steps from PET-MAD, r²SCAN+rVV10 relaxed 1 structure. No larger cell was searched, and no other phase unless this film or a like one fell into it. Every atom was free, with no symmetry. The other functionals' values are single points on that structure and on its crystal's. By our own marks, a film keeps its phase if at most a twentieth of its middle layers' bonds break, as few are new, and as vectors they lie within 0.35 Å of the crystal's on average. A bond that moves by over 1.2 Å counts as broken.", "known_errors": ["r²SCAN+rVV10's bare surface energies, as means over Wulff shapes, against 17 measured on oxides, nearly all by calorimetry on powders: 28% off on average (our mark is 25%), and 7 are too large in size; the changes between them are 79% off (mark 50%), and 37 of 49 go the right way. This missed our marks. The measurements disagree too: monoclinic ZrO2 has 3.45 J/m² by its heat of solution (Radha et al., 2009), and 1.93 by that of adsorbing water (Drazin and Castro, 2015).", "r²SCAN+rVV10's shifts of the outer atoms, against 18 from diffraction on TiO2, Al2O3, MgO and ZnO: 64% off on average (our mark is 40%), and 12 are too large in size; 16 of 18 have the right sign. This missed our marks.", "The crystals' ionisation energies in HSE06, one-shot or self-consistent, against 9 from photoemission on oxides and GaN: 7% off on average (our mark is 10%), and 3 are too large in size; the changes between them are 71% off (mark 50%), and 24 of 27 go the right way. This missed our marks.", "A search with twice the effort, from another seed, found a lower form, by over 0.02 J/m², in 0 of 40 bare films that keep their phase. The largest gain was 0.00 J/m², or 0% of their mean surface energy.", "The records give the forms so found, but a film with no such start may have missed as much.", "In PBEsol, Quantum ESPRESSO's energies for each area differ from VASP's by 1.1% on average, in 82 of our bare films.", "On average over the 27 of our bare Al2O3 films that had both, one-shot HSE06 differs from self-consistent HSE06 by 0.2% in the energy for each area, +0.06 eV (+0.8%) in the ionisation energy and -0.01 eV (-0.2%) in the gap."], "thickness_at_the_crystal's_density_nm": 1.14, "r²SCAN+rVV10_phase": "Of the 26 bonds that its middle has as cut, it has broken 0, and it has made 0 new. As vectors they lie 0.05 Å from the crystal's. The coordination there is 4.9. So it keeps its phase.", "energies": {"about": "The film's energy over that of its crystal, for the area of its two faces, so it's their mean.", "surface_energy_J_per_m2": {"r²SCAN+rVV10": 0.993, "r²SCAN": 0.794, "PBEsol": 0.727, "LDA": 0.911, "one-shot HSE06": 0.672, "HSE06": 0.671, "spread_as_percent_of_the_main_value": 32}, "the_compound's_usual_phase": "α (corundum, R-3c)", "the_film's_energy_over_that_phase's_crystal_meV_per_cation": {"r²SCAN+rVV10": 329.4, "r²SCAN": 256.3, "PBEsol": 279.5, "LDA": 359.3, "one-shot HSE06": 216.1, "HSE06": 215.5}, "its_own_crystal's_part_of_that_meV_per_cation": {"r²SCAN+rVV10": 76.9, "r²SCAN": 54.6, "PBEsol": 94.7, "LDA": 127.8, "one-shot HSE06": 45.1, "HSE06": 44.9}}, "r²SCAN+rVV10_stress": {"about": "The film's stress beyond its crystal's, as the mean of its two faces. It's positive where a face would shrink, and x is along the cell's first axis.", "surface_stress_N_per_m": {"xx": 4.03, "yy": 2.02, "xy": 0.0}}, "levels_eV": {"the_top's_vacuum_over_the_bottom's": {"r²SCAN+rVV10": 0.0, "r²SCAN": 0.0, "PBEsol": 0.0, "LDA": 0.0, "HSE06": 0.0}, "about_the_edges": "Against the vacuum beside each face. The film's own edges are its last filled and first empty levels, wherever in the film they lie. The crystal's edges are those of the bulk, placed by the mean potential at the middle layers' cations, so they leave out surface states and confinement.", "the_film's_own_edges": {"r²SCAN+rVV10": {"top": {"ionisation_energy": 7.23, "electron_affinity": 1.98}, "bottom": {"ionisation_energy": 7.23, "electron_affinity": 1.98}, "gap": 5.26}, "one-shot HSE06": {"top": {"ionisation_energy": 8.08, "electron_affinity": 1.86}, "bottom": {"ionisation_energy": 8.08, "electron_affinity": 1.87}, "gap": 6.21}, "HSE06": {"top": {"ionisation_energy": 8.01, "electron_affinity": 1.78}, "bottom": {"ionisation_energy": 8.01, "electron_affinity": 1.79}, "gap": 6.23}}, "the_crystal's_edges": {"r²SCAN+rVV10": {"top": {"ionisation_energy": 7.05, "electron_affinity": 1.49}, "bottom": {"ionisation_energy": 7.06, "electron_affinity": 1.49}, "gap": 5.56}, "one-shot HSE06": {"top": {"ionisation_energy": 7.9, "electron_affinity": 1.33}, "bottom": {"ionisation_energy": 7.9, "electron_affinity": 1.33}, "gap": 6.57}, "HSE06": {"top": {"ionisation_energy": 7.83, "electron_affinity": 1.22}, "bottom": {"ionisation_energy": 7.83, "electron_affinity": 1.22}, "gap": 6.61}}}, "r²SCAN+rVV10_structure": {"about": "Coordinations are Hoppe's effective ones, with their weighted bond lengths. An anion's charge is Bader's, with its hydrogens'. A face's anions are those down to 1.2 Å under its outer layer of cations.", "space_group_within_0.05_A": "P2_1/m", "its_cut_leaves_two_like_faces": true, "the_crystal": {"coordination": 4.9, "bond_A": 1.85, "bader_charge_e": 2.5, "anions": ["4 O on 3 cations at 1.81 Å, -1.66 e", "2 O on 4 cations at 1.93 Å, -1.68 e"]}, "layers_of_cations_from_the_top": {"coordination": [4.5, 4.9, 4.9, 4.5], "bond_A": [1.839, 1.849, 1.849, 1.839], "bader_charge_e": [2.5, 2.51, 2.51, 2.5]}, "spacings_between_them_A": [2.838, 2.824, 2.838], "their_changes_from_the_crystal's_percent": [-0.1, -1.5, -0.1], "each_face's_anions_and_any_foreign_ones_inside": {"top": ["2 O on 3 cations at 1.87 Å, -1.66 e"], "bottom": ["2 O on 3 cations at 1.87 Å, -1.66 e"]}, "cell_A": [[2.904, 0.0, 0.0], [0.0, 5.61, 0.0], [0.0, 0.0, 23.6]], "fractional_positions": {"O": "0.0005 0.9396 0.7032; 0.0004 0.5045 0.7022; 0.5005 0.2184 0.6251; 0.5005 0.7264 0.6153; 0.0005 0.4422 0.5412; 0.0005 0.9972 0.5373; 0.5005 0.2027 0.4627; 0.5005 0.7577 0.4588; 0.0005 0.4735 0.3848; 0.0005 0.9814 0.3749; 0.5005 0.6954 0.2978; 0.5005 0.2603 0.2968", "Al": "0.5005 0.7227 0.6922; 0.0005 0.2211 0.6679; 0.0005 0.7206 0.5741; 0.5005 0.2322 0.5455; 0.0005 0.9677 0.4545; 0.5005 0.4793 0.4259; 0.5005 0.9788 0.3321; 0.0005 0.4772 0.3078"}}, "run_times": ["a crystal's r²SCAN+rVV10 relaxation in VASP, with steps from PET-MAD (10 atoms): 394 s on 16 vCPUs (Intel Xeon).", "a search of the faces with the learned potential PET-MAD, 2 runs (20 atoms): 129 to 143 s each on 16 vCPUs (AMD EPYC).", "a film's r²SCAN+rVV10 relaxation in VASP, with steps from PET-MAD (20 atoms): 223 s on 8 vCPUs (Intel Xeon).", "relaxations with the learned potential PET-MAD (20 atoms): 23 s on 8 vCPUs (AMD EPYC).", "a film's single points in VASP, in r²SCAN+rVV10, r²SCAN, PBEsol and the LDA, with Bader's charges by critic2 (20 atoms): 285 s on 8 vCPUs (Intel Xeon).", "a film's one-shot HSE06 single point in VASP, after one in r²SCAN+rVV10 (20 atoms): 177 s on 16 vCPUs (Intel Xeon).", "a film's HSE06 single point in VASP, after one in r²SCAN+rVV10 (20 atoms): 367 s on 16 vCPUs (AMD EPYC).", "a crystal's single points in VASP, in r²SCAN+rVV10, r²SCAN, PBEsol and the LDA, with Bader's charges by critic2, 2 runs (10 atoms): 132 to 185 s each on 8 vCPUs (AMD EPYC).", "a crystal's one-shot HSE06 single point in VASP, after one in r²SCAN+rVV10, 3 runs (10 atoms): 91 to 212 s each on 8 vCPUs (AMD EPYC).", "a crystal's HSE06 single point in VASP, after one in r²SCAN+rVV10 (10 atoms): 283 s on 16 vCPUs (AMD EPYC).", "a crystal's single points in VASP, in r²SCAN+rVV10, r²SCAN, PBEsol and the LDA, with Bader's charges by critic2 (10 atoms): 132 s on 16 vCPUs (AMD EPYC).", "a crystal's HSE06 single point in VASP, after one in r²SCAN+rVV10, 2 runs (10 atoms): 512 to 780 s each on 32 vCPUs (AMD EPYC).", "a crystal's r²SCAN+rVV10 relaxation in VASP, with steps from PET-MAD (10 atoms): 409 s on 8 vCPUs (AMD EPYC)."]}